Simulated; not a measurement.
{"material": "amorphous Sb₁₂Ga₉Te₇₉", "family": "chalcogenide glasses", "design": {"Ge": 0, "As": 0, "Sb": 12, "Si": 0, "Ga": 9, "chalcogens": {"Te": 100}}, "nominal_atomic_percent": {"Sb": 12, "Ga": 9, "Te": 79.0}, "method": "One small cell of this glass, which a learned potential quenched from the melt. r²SCAN-D3 in the DFT code relaxed the atoms without spin, in a cell whose volume the potential had set, and HSE06 was run on the result. A gap lies between a cell's highest filled and lowest empty levels at Γ. The gap without tail states leaves about four orbitals per hundred atoms out of each band. The formation energy is from the elements' crystals, with no correction. The quench is many orders of magnitude faster than any real melt's, and the glass has no hydrogen or pores, so a deposited film may be denser or lighter. This composition may crystallise or unmix when it is really melted. In tests r²SCAN-D3 lowered the potential's resting cells by 20 to 75 meV/atom, so the potential's structures are approximate. No glass with Sb and without Ge was compared with measurements. In such selenides this potential has given Sb four Se at 2.72 Å, where measured Ge–Ga–Sb–Se glasses have three at 2.58 Å, so this network may be its artefact.", "check_against_measurements": "None of these values has been checked against measurements.", "atoms_in_the_cell": {"Ga": 7, "Sb": 9, "Te": 62}, "shows_crystalline_order": false, "formation_energy_ev_per_atom": -0.005, "r2scan_gap_ev": 0.269, "r2scan_gap_without_tail_states_ev": 0.802, "hse06_gap_ev": 0.372, "hse06_gap_without_tail_states_ev": 1.046, "relaxation": {"converged": true, "steps": 24, "energy_change_ev": -3.809, "largest_force_left_ev_per_angstrom": 0.054}, "structure_from_the_learned_potential": {"cubic_cell_side_angstrom": 13.958, "positions_angstrom": {"Ga": [[10.04, 7.549, 8.883], [3.729, 7.205, 0.966], [7.272, 13.02, 5.353], [7.167, 3.397, 11.853], [5.896, 3.712, 6.017], [5.494, 10.086, 3.604], [2.64, 1.759, 5.121]], "Sb": [[1.128, 11.084, 10.578], [2.792, 13.421, 11.479], [5.955, 11.177, 10.982], [9.196, 9.367, 3.4], [12.206, 5.062, 6.596], [12.466, 13.466, 0.396], [1.544, 9.03, 5.985], [9.445, 11.727, 8.421], [13.846, 12.963, 5.84]], "Te": [[12.552, 12.577, 11.149], [7.197, 5.823, 12.937], [12.868, 7.59, 11.526], [11.331, 4.194, 4.078], [9.428, 2.244, 11.179], [7.823, 8.018, 10.185], [7.087, 4.769, 8.138], [7.765, 0.43, 7.631], [2.233, 5.842, 11.555], [2.14, 13.336, 4.094], [5.018, 13.495, 9.706], [11.027, 7.155, 13.904], [1.808, 11.81, 7.572], [6.194, 1.654, 13.582], [5.157, 11.569, 5.754], [3.603, 2.362, 12.942], [7.121, 9.794, 8.15], [4.409, 11.954, 13.289], [3.336, 3.24, 3.071], [0.474, 2.396, 6.553], [0.363, 7.917, 8.399], [7.164, 9.247, 0.07], [6.909, 8.136, 4.613], [4.547, 1.641, 6.848], [2.655, 1.003, 1.416], [9.755, 3.308, 1.142], [3.989, 7.86, 12.275], [0.047, 2.131, 13.258], [5.677, 5.453, 1.282], [10.614, 3.26, 8.146], [4.385, 7.52, 6.979], [11.25, 10.868, 1.344], [5.331, 3.697, 9.999], [11.819, 13.596, 8.666], [12.011, 0.306, 3.175], [11.251, 8.331, 5.129], [11.506, 9.698, 8.652], [3.248, 9.206, 2.623], [9.835, 9.964, 13.049], [9.537, 0.875, 13.672], [13.463, 2.671, 3.201], [8.765, 12.304, 11.271], [10.201, 1.156, 6.289], [6.963, 11.422, 1.813], [9.604, 11.838, 5.144], [0.481, 9.836, 13.156], [1.519, 1.605, 9.114], [1.135, 12.212, 0.606], [4.3, 5.523, 4.938], [7.621, 3.092, 4.137], [9.372, 6.63, 2.181], [0.866, 6.36, 4.78], [3.635, 9.571, 9.775], [6.839, 0.594, 3.274], [1.416, 5.851, 0.72], [13.601, 2.922, 10.618], [11.294, 5.636, 10.172], [11.968, 4.358, 13.811], [9.495, 6.472, 6.484], [13.783, 7.36, 2.45], [2.429, 5.979, 8.582], [13.425, 10.458, 4.441]]}}, "structure_relaxed_by_dft": {"cubic_cell_side_angstrom": 13.958, "positions_angstrom": {"Ga": [[9.836, 7.614, 8.709], [4.031, 7.118, 0.763], [7.362, 13.311, 5.348], [6.884, 3.363, 12.027], [5.847, 3.607, 6.397], [5.745, 10.126, 3.289], [2.559, 1.623, 5.264]], "Sb": [[1.61, 11.761, 10.528], [3.663, 0.082, 11.046], [6.077, 10.819, 11.221], [9.416, 9.833, 3.451], [12.143, 4.975, 6.671], [12.368, 13.495, 13.797], [1.776, 9.069, 5.944], [9.383, 11.761, 8.311], [13.401, 12.92, 5.852]], "Te": [[12.754, 12.027, 10.887], [7.412, 5.925, 12.88], [12.841, 7.473, 11.452], [11.493, 4.12, 4.06], [9.067, 2.128, 11.229], [7.472, 8.283, 9.499], [7.128, 4.363, 8.568], [7.763, 0.434, 7.759], [1.445, 6.089, 11.709], [1.97, 13.173, 4.256], [5.309, 12.283, 8.925], [11.272, 7.229, 0.396], [1.694, 12.202, 7.387], [5.921, 2.039, 0.086], [5.186, 11.826, 5.234], [3.355, 2.35, 13.021], [6.425, 9.864, 7.221], [4.845, 12.592, 13.066], [3.087, 3.006, 3.141], [0.196, 2.119, 6.489], [0.429, 8.453, 8.392], [7.219, 9.196, 0.099], [7.237, 8.363, 4.653], [4.357, 1.577, 7.069], [2.354, 0.622, 1.717], [9.469, 3.638, 1.165], [4.421, 6.874, 11.982], [0.137, 1.879, 13.22], [6.136, 5.681, 1.38], [10.688, 3.24, 8.417], [4.161, 7.245, 7.618], [11.386, 10.602, 0.612], [5.063, 3.437, 10.188], [11.663, 13.505, 8.659], [11.83, 0.025, 2.726], [11.353, 8.315, 5.159], [11.396, 9.595, 8.018], [3.566, 9.266, 2.185], [9.624, 9.809, 12.586], [9.339, 1.16, 13.799], [13.404, 2.272, 3.242], [8.915, 12.313, 11.54], [10.154, 1.327, 6.463], [7.365, 11.516, 1.674], [9.69, 12.044, 5.357], [1.508, 10.234, 12.956], [1.386, 2.304, 9.131], [0.564, 11.934, 0.958], [4.659, 5.71, 5.382], [7.614, 3.419, 4.486], [9.675, 6.852, 2.627], [1.127, 6.349, 5.015], [3.651, 9.18, 10.476], [7.026, 0.987, 3.378], [1.721, 5.635, 0.784], [13.067, 2.646, 10.727], [10.698, 5.95, 10.539], [11.81, 4.468, 0.008], [9.526, 6.241, 6.438], [0.159, 7.142, 2.524], [1.72, 5.947, 8.559], [13.492, 10.228, 4.458]]}}, "run_times": ["a learned potential's quench at 0.5 K/ps in LAMMPS, 4 melts to a run, 4 runs (400 atoms): 5,370 to 6,737 s each on 4 vCPUs (AMD EPYC).", "a learned potential's quench of 6 small cells in LAMMPS (78 atoms): 255 s on 4 vCPUs (AMD EPYC).", "r²SCAN-D3 relaxation, 6 runs (77 to 82 atoms): 207 to 612 s each on 16 vCPUs (AMD EPYC, Intel Xeon).", "r²SCAN-D3 single point, 6 runs (77 to 82 atoms): 11 to 23 s each on 16 vCPUs (AMD EPYC).", "HSE06 single point, 6 runs (77 to 82 atoms): 30 to 58 s each on 16 vCPUs (AMD EPYC)."]}